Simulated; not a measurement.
{"formula": "Rb4BiH", "space_group": "Cmcm", "property": "band gap", "method": {"name": "HSE06, without phonons or spin–orbit coupling, but for the values that name the coupling", "program": "dft", "known_error": "In our tests on 56 compounds of Tl, Pb or Bi, HSE06 without spin–orbit coupling missed the measured gap by 0.5 eV on average, and was usually too wide."}, "notes": ["The change that spin–orbit coupling makes to the gap is from HSE06 made self-consistent with it.", "In our tests on 16 gaps under 4 eV, HSE06 with the coupling was 0.2 eV narrower than measured on average, and it can be 1 eV narrower in an ionic crystal.", "Coordinates of k are in the reciprocal axes of the conventional cell."], "values": {"band_gap_eV": 1.06, "gap_type": "indirect", "valence_top_at": "zone-boundary point k = (0, 1, 0)", "conduction_bottom_at": "Γ", "least_direct_gap_eV": 1.2, "least_direct_gap_at": "Γ", "band_gap_with_spin_orbit_eV": 0.83, "gap_type_with_spin_orbit": "direct, or nearly so", "least_direct_gap_with_spin_orbit_eV": 0.83}, "structure": {"cell": {"a": 6.114, "b": 19.409, "c": 7.965}, "sites": [["Rb", "4a", 0, 0, 0], ["Rb", "4c", 0, 0.4254, 0.25], ["Rb", "8f", 0, 0.1927, 0.0088], ["Bi", "4c", 0, 0.6254, 0.25], ["H", "4c", 0, 0.9016, 0.25]], "relaxed_in": "r²SCAN+rVV10", "starting_structure": "a calculated one from the Alexandria database"}, "ground_state": {"method": "r²SCAN+rVV10", "program": "dft", "energy_above_hull_meV_per_atom": 17, "band_gap_eV": 0.9, "band_gap_with_spin_orbit_eV": 0.73, "magnetic_order": "none"}, "notes_on_the_results": {"notes": ["The coupling changes the ground state's gap by at most a third, and on average narrows its direct gaps by under a third of the least one, so the bands are taken not to be inverted by it."]}, "run_times": {"this_property": ["HSE06 single point with band energies, 2 runs (12 atoms, 36 k-points, bands at 6 k-points): 21 to 24 s each on 32 vCPUs (Intel Xeon).", "HSE06 single point with band energies (12 atoms, 15 k-points, bands at 8 k-points): 21 s on 16 vCPUs (Intel Xeon).", "HSE06+SOC single point with band energies (12 atoms, 36 k-points, bands at 1 k-point): 1.7 min on 32 vCPUs (Intel Xeon).", "Together these used 84 vCPU-minutes."]}}